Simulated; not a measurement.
{"formula": "Tb2MnGa6", "space_group": "Fm-3m", "property": "magnetic ground state among collinear orders", "method": {"name": "r²SCAN", "program": "our DFT code", "known_error": "On metals of V to Ni other than oxides and halides in our tests, it told rightly whether a magnet has a net moment or is an antiferromagnet in 82 of 96, made strong magnets' net moments 14% too large on average, and gave moments to 13 of 22 that have no magnetic order. Its competing phases and elements may have used one too. Put on one zero, their energies agreed within 0.13 meV per atom in nine of ten, but about one magnetic run in fifty ended in another state."}, "notes": ["The moments are spins alone, and a site's is that within a sphere whose radius is about 0.4 of its atom's shortest bond.", "The polarisation is averaged over about 0.1 eV.", "Moments that are too large can reverse the polarisation's sign, as they do in iron.", "Tb is calculated as trivalent, with its 4f electrons held in the core, so their moment and levels are left out. Its PAW file is pslibrary's, regenerated with an added f projector that was set by agreement with VASP.", "In our tests r²SCAN made most magnetic metals' net moments too large, a few by over half. A weak moment can be several times too large, and even a large one may not be real."], "caution": "Some of these results are doubtful; see the notes after them.", "structure": {"cell": {"a": 8.72}, "sites": [["Tb", "8c", 0.25, 0.25, 0.25], ["Mn", "4a", 0, 0, 0], ["Ga", "24e", 0.2833, 0, 0]], "relaxed_in": "r²SCAN", "starting_structure": "a calculated one from the Materials Project"}, "values": {"magnetic_order_without_4f_moments": "ferromagnetic", "kind_of_order_is_decided_in_this_method": true, "net_moment_without_4f_moments_μB_per_formula_unit": 2.58, "magnetisation_without_4f_moments_T": 0.18, "site_moments_without_4f_moments_μB": {"Mn": 2.96, "Ga": -0.04}, "spin_polarisation_at_fermi_level_percent_without_4f_moments": 2, "list_of_orders": [{"order": "parallel spins", "energy_meV_per_magnetic_atom": 0}, {"order": "spins opposed in 1/4 of the Mn–Mn pairs at 6.17 Å", "energy_meV_per_magnetic_atom": 27}, {"order": "spins opposed in half of the Mn–Mn pairs at 6.17 Å", "energy_meV_per_magnetic_atom": 75}, {"order": "spins opposed in 2/3 of the Mn–Mn pairs at 6.17 Å", "energy_meV_per_magnetic_atom": 138}]}, "ground_state": {"method": "r²SCAN", "program": "our DFT code", "energy_above_hull_meV_per_atom": 0}, "notes_on_the_results": {"notes": ["By their coarse meshes of k-points, the list's energies can be several meV off.", "This is the lowest state found from five collinear starts. The list's distances and energies, per Mn, are from rougher runs with fewer k-points, on the structure relaxed from parallel spins. With the two compared states relaxed and with the full k-points, the best other state lies 26 meV per Mn higher. The best other state turns over less often than the simplest orders do, as with two layers up and two down. Against parallel spins, one of the simplest lies at +75 meV per Mn with the full k-points, and any that had only a rougher run may lie lower. The list leaves out the state without moments, which lies at +1273."]}}